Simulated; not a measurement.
{"formula": "Y3ZnC3", "space_group": "Pmma", "property": "optical response and colour of a metal", "method": {"name": "r²SCAN+rVV10", "program": "dft", "known_error": "In our tests on 21 metals, its reflectance near 633 nm missed the measured one by 4 percentage points in the median, but by 19 to 28 in copper, TiN and AuAl₂, and in an earlier test by 38 in VN."}, "notes": ["The spectrum is that of independent particles, without local fields or spin–orbit coupling. The free electrons' damping isn't calculated, but taken as 0.1 eV. The transitions between bands are smeared by 0.1 eV, and their lifetimes, which would smooth peaks and dips, are left out.", "A reflectance is a flat surface's at normal incidence, and the colour is that of its mirror reflection in daylight. They and ε are means over polarisations. The film is free-standing and has that mean ε, and the sunlight is AM1.5G. The sphere is far smaller than the wavelength, and a value for a range is a mean over photon energy. The dip is the lowest clear local minimum from 390 to 750 nm, and its place is only rough.", "Local fields would change ε most for light polarised perpendicular to its layers.", "The lowest plasmon is taken as the first energy at which ε₁ rises through zero with an ε₂ under 2, or under 5 if that zero is sharp. The strongest peak of energy loss can lie far higher. Over 8 eV ε₁ often grazes zero, so the plasmon can be many eV wide, and another zero could have counted. Its energy hasn't been tested against measurement."], "values": {"unscreened_plasma_energy_of_free_electrons_eV": 2.66, "least_unscreened_plasma_energy_over_polarisations_eV": 1.63, "polarisation_of_plasmon_and_onset": "along b", "lowest_plasmon_eV": 12.19, "interband_onset_eV": null, "reflectance_percent": {"450 nm": 32, "550 nm": 33, "633 nm": 39, "650 nm": 40}, "permittivity_at_633_nm": {"ε1": 0.75, "ε2": 9.3}, "dip_in_reflectance": {"wavelength_nm": 520, "reflectance_percent": 28}, "interband_ε2": {"0.5 eV": 29, "0.75 eV": 24, "1 eV": 17, "1.25 eV": 16, "1.5 eV": 13, "2 eV": 8.9, "3 eV": 7.7, "5 eV": 5.7}, "colour_CIELAB": {"L*": 65, "a*": 7, "b*": 3, "C*": 8}, "sunlight_absorbed_by_an_opaque_piece_percent": 56, "daylight_through_a_10_nm_film_percent": 50, "width_of_hyperbolic_range_eV": 0.0, "absorption_of_a_small_sphere_in_water_um2_per_um3": {"400 to 700 nm": 21, "700 to 1350 nm": 9.9}, "mean_interband_ε2_from_800_to_2500_nm": 19}, "structure": {"cell": {"a": 7.017, "b": 3.558, "c": 9.926}, "sites": [["Y", "2e", 0.25, 0, 0.0451], ["Y", "4j", 0.0101, 0.5, 0.303], ["Zn", "2e", 0.25, 0, 0.4959], ["C", "2e", 0.25, 0, 0.2895], ["C", "4j", 0.0084, 0.5, 0.934]], "relaxed_in": "r²SCAN+rVV10", "starting_structure": "a calculated one, made by putting other elements into a structure from the Materials Project or the Crystallography Open Database and relaxing it with the learned potential PET-OMat"}, "ground_state": {"method": "r²SCAN+rVV10", "program": "dft", "energy_above_hull_meV_per_atom": 28, "magnetic_order": "none"}, "notes_on_the_results": {"notes": ["The free electrons' plasma energy is 2.66 eV (2.6 along a, 3.5 along b and 1.6 along c). The plasmon is given for light polarised along b, where the crystal conducts best. That polarisation's ε₁ first rises through zero at 1.82 eV, but with an ε₂ of 9.0 that is too damped to count as a plasmon. The lowest zero that is sharp, or has little loss, is the plasmon at 12.19 eV.", "Up to 8 eV, the mean ε₂ of the transitions between bands has a local peak of 8.0 at 3.4 eV. For light polarised along b, the ε₂ of the transitions between bands is already over 1 at 0.3 eV, the lowest energy that is looked at, so no onset is given. A clear window, in which it stays under 1 just above the plasmon, is looked for only where the plasmon lies under 5 eV.", "At 633 nm, depending on the polarisation, it reflects 34% along a, 41% along b and 42% along c, a contrast of 8 points.", "Between 0.5 and 5 eV, a small sphere of it in water absorbs with its most prominent peak at 2.27 eV, where its cross-section for each volume is 24 μm² per μm³ and ε is −0.35 + 5.7i for the polarisation that absorbs most. By 5 eV that cross-section has risen further, to 55. The sphere's plasmon needs ε₁ near −3.5 and a small ε₂.", "From 6.50 eV to 8 eV, the highest that is looked at, ε₁ is negative for one polarisation and positive for another, and that is the widest of several such stretches. But to count as hyperbolic it has to be larger in size than ε₂ in both, and no such range is 0.05 eV wide. Within that stretch it comes nearest at 7.19 eV, where ε is 1.0 + 3.7i along a, 0.24 + 3.9i along b and −1.7 + 6.0i along c."]}, "run_times": {"this_property": ["r²SCAN+rVV10 single point with independent-particle optics (14 atoms, 216 k-points, 163 bands, k·p interpolation between the k-points): 42 s on 16 vCPUs (AMD EPYC)."]}}